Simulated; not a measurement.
{"formula": "La3Ge5", "space_group": "P-62c", "property": "optical response and colour of a metal", "method": {"name": "r²SCAN", "program": "dft", "known_error": "In our tests on 21 metals, its reflectance near 633 nm missed the measured one by 4 percentage points in the median, but by 19 to 28 in copper, TiN and AuAl₂, and in an earlier test by 38 in VN."}, "notes": ["The spectrum is that of independent particles, without local fields or spin–orbit coupling. The free electrons' damping isn't calculated, but taken as 0.1 eV. The transitions between bands are smeared by 0.1 eV, and their lifetimes, which would smooth peaks and dips, are left out.", "A reflectance is a flat surface's at normal incidence, and the colour is that of its mirror reflection in daylight. They and ε are means over polarisations. The film is free-standing and has that mean ε, and the sunlight is AM1.5G. The sphere is far smaller than the wavelength, and a value for a range is a mean over photon energy. The dip is the lowest clear local minimum from 390 to 750 nm, and its place is only rough.", "r²SCAN misplaces the f levels of La, so the transitions from or to them are unreliable.", "The lowest plasmon is taken as the first energy at which ε₁ rises through zero with an ε₂ under 2, or under 5 if that zero is sharp. The strongest peak of energy loss can lie far higher. Over 8 eV ε₁ often grazes zero, so the plasmon can be many eV wide, and another zero could have counted. Its energy hasn't been tested against measurement."], "structure": {"cell": {"a": 7.203, "c": 8.855}, "sites": [["La", "6g", 0.3332, 0, 0], ["Ge", "2b", 0, 0, 0.25], ["Ge", "2c", "1/3", "2/3", 0.25], ["Ge", "6h", 0.3693, 0.3288, 0.25]], "relaxed_in": "r²SCAN", "starting_structure": "a guess, made by putting other elements into another crystal's structure, and relaxing or resizing it with learned potentials"}, "values": {"unscreened_plasma_energy_of_free_electrons_eV": 2.49, "least_unscreened_plasma_energy_over_polarisations_eV": 1.26, "polarisation_of_plasmon_and_onset": "across c", "lowest_plasmon_eV": 13.77, "interband_onset_eV": null, "reflectance_percent": {"450 nm": 46, "550 nm": 51, "633 nm": 53, "650 nm": 53}, "permittivity_at_633_nm": {"ε1": 2.2, "ε2": 21}, "dip_in_reflectance": {"wavelength_nm": 390, "reflectance_percent": 43}, "interband_ε2": {"0.5 eV": 42, "0.75 eV": 29, "1 eV": 20, "1.25 eV": 24, "1.5 eV": 32, "2 eV": 21, "3 eV": 13, "5 eV": 9.0}, "colour_CIELAB": {"L*": 77, "a*": 0, "b*": 4, "C*": 4}, "sunlight_absorbed_by_an_opaque_piece_percent": 47, "daylight_through_a_10_nm_film_percent": 23, "width_of_hyperbolic_range_eV": 0.0, "absorption_of_a_small_sphere_in_water_um2_per_um3": {"400 to 700 nm": 14, "700 to 1350 nm": 4.2}, "mean_interband_ε2_from_800_to_2500_nm": 28}, "ground_state": {"method": "r²SCAN", "program": "dft", "energy_above_hull_meV_per_atom": 0, "magnetic_order": "none"}, "notes_on_the_results": {"notes": ["The free electrons' plasma energy is 2.49 eV (2.9 across c and 1.3 along c). The plasmon is given for light polarised across c, where the crystal conducts best. That polarisation's ε₁ first rises through zero at 0.50 eV, but with an ε₂ of 41 that is too damped to count as a plasmon. The lowest zero that is sharp, or has little loss, is the plasmon at 13.77 eV.", "Up to 8 eV, the mean ε₂ of the transitions between bands has a local peak of 32 at 1.5 eV. For light polarised across c, the ε₂ of the transitions between bands is already over 1 at 0.3 eV, the lowest energy that is looked at, so no onset is given. A clear window, in which it stays under 1 just above the plasmon, is looked for only where the plasmon lies under 5 eV.", "At 633 nm, by axis, ε is 1.3 + 25i across c and 4.0 + 15i along c. Depending on the polarisation, it reflects 56% across c and 45% along c, a contrast of 11 points.", "The absorption of a small sphere of it in water has no strong, clear peak between 0.5 and 5 eV, but rises to 55 μm² per μm³ by 5 eV. The sphere's plasmon needs ε₁ near −3.5 and a small ε₂.", "From 3.51 eV to 4.39 eV, ε₁ is negative for one polarisation and positive for another, and that is the widest of several such stretches. But to count as hyperbolic it has to be larger in size than ε₂ in both, and no such range is 0.05 eV wide. Within that stretch it comes nearest at 3.88 eV, where ε is −2.3 + 15i across c and 1.9 + 14i along c."]}, "run_times": {"this_property": ["r²SCAN single point with independent-particle optics (16 atoms, 180 k-points, 286 bands, k·p interpolation between the k-points): 4.9 min on 4 vCPUs (Intel Xeon)."]}}